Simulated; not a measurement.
{"formula": "Zr6RuCu5", "space_group": "Cmmm", "property": "plasma frequency and Fermi velocity", "method": {"name": "r²SCAN", "program": "The DFT code and BoltzTraP2 26.3.1", "known_error": "In our tests on 28 metals, its plasma frequencies missed the measured ones by 13% in the median and were mostly too high, most of all in the magnets Fe and FeSn, at 1.7 and 2.6 times the measured."}, "notes": ["BoltzTraP2 interpolated the bands from 3210 irreducible k-points. The sums over the Fermi surface are at 300 K, without spin–orbit coupling. The plasma frequency is Drude's, unscreened. All electrons are taken to have one mean free path λ, which isn't calculated. Correlations that make electrons heavier are left out.", "These are the figures of the magnetic order that is given, and can change much with that order."], "caution": "The crystal's structure or ground state is in some doubt; see the notes after the results.", "structure": {"cell": {"a": 4.607, "b": 13.782, "c": 6.549}, "sites": [["Zr", "4k", 0, 0, 0.2477], ["Zr", "8n", 0, 0.3342, 0.2495], ["Ru", "2b", 0.5, 0, 0], ["Cu", "2c", 0.5, 0, 0.5], ["Cu", "4i", 0, 0.1694, 0], ["Cu", "4j", 0, 0.1633, 0.5]], "relaxed_in": "r²SCAN", "starting_structure": "a calculated one from the Alexandria database"}, "values": {"plasma_frequency_eV": 3.45, "rms_fermi_velocity_1e5_m_per_s": 3.03, "resistivity_times_mean_free_path_1e-16_ohm_m2": 13.9, "lowest_plasma_frequency_eV": 3.37, "highest_plasma_frequency_eV": 3.49, "resistivity_times_mean_free_path_along_best_axis_1e-16_ohm_m2": 13.7, "resistivity_times_mean_free_path_along_worst_axis_1e-16_ohm_m2": 14.3, "spin_polarisation_of_current_percent": -20}, "ground_state": {"method": "r²SCAN", "program": "dft", "energy_above_hull_meV_per_atom": 51, "magnetic_order": "ferrimagnetic", "kind_of_order_is_decided_in_this_method": false}, "notes_on_the_results": {"notes": ["The plasma frequency is 3.49 eV along b, 3.48 along a and 3.37 along c, with a root mean square of 3.45.", "The resistivity times λ is 13.7 × 10⁻¹⁶ Ω m² along b, 13.8 along a and 14.3 along c, with a harmonic mean of 13.9.", "The mean plasma frequency is 2.18 eV for the majority spin and 2.67 eV for the minority spin, which add in squares. In these sums the two spins have 0.41 and 0.44 states per eV and atom, with root-mean-square velocities of 2.77 and 3.26 × 10⁵ m/s. With one relaxation time, the current's spin polarisation is 20%, in favour of the minority spin.", "The remaining notes are on the crystal's structure and ground state.", "The magnetic order is undecided, since the lowest states are too close to rank with confidence. DFT often gives a metal weak moments that the real one lacks, so this one's may not be real."]}, "run_times": {"this_property": ["r²SCAN single point with band energies, 18 runs (12 atoms, 432 k-points, spin-polarised): from 33 s (bands at 378 k-points) to 2.5 min (bands at 320 k-points) on 16 vCPUs, summing to 20 min.", "BoltzTraP2, band interpolation and Boltzmann transport, 4 runs (12 atoms, 17 bands): from 4 s (72 irreducible k-points) to 12 s (1,134 irreducible k-points) on 4 vCPUs (AMD EPYC), summing to 26 s.", "BoltzTraP2, band interpolation and Boltzmann transport (12 atoms, 17 bands, 3,210 irreducible k-points): 45 s on 32 vCPUs (AMD EPYC).", "Together these used 5.7 vCPU-hours."]}}